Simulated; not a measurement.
{"material": "amorphous SiO₂/largely crystalline HfO₂ with an oxide layer of 50% La and 50% Pr", "family": "dipole layers between amorphous silica and largely crystalline hafnia", "design": {"dopant": "Pr", "codopant": "La", "share": 50}, "added_cations_1e14_per_cm2": {"La": 3.63, "Pr": 3.63}, "method": "Learned potentials made this structure. NEP89 quenched the two films, and PET-MAD relaxed them, and then, with every mass set to 25 u, melted the middle of the stack at 5000 K, held it at 3200 K for 4.5 ps, cooled it to 1400 K in 9 ps and then to 100 K, and relaxed it. r²SCAN in our DFT code at 500 eV (PAW, Γ point, dipole correction) then relaxed it for up to 12 steps, towards 0.12 eV/Å. Atoms tagged 0 stayed where the potentials put them, and those tagged 2 moved as one body. The undoped stacks' and crystalline oxides' values were calculated beforehand in our DFT code, with the same PAW files. A threshold shift is the vacuum step of a blank, which is the same stack with a layer of HfO₂, less this stack's. The learned potential is poor for open 4f shells, so it melted La in place of Pr, and only the DFT relaxation tells the two apart. There Pr is trivalent, with its 4f electrons held in the core, so their levels are left out of the gap.", "check_against_measurements": "This method missed its check: for six elements, differences between mean shifts were 0.32 V off, where 0.25 was allowed and predicting no change gives 0.44. That supports a large change's direction, and not its size. The other quantities are unchecked. No measured shift was compared for Pr.", "limits": "There is no silicon channel, gate metal or fixed charge, and the layer was put at the interface by hand. The potentials have no explicit long-range electrostatics. PET-MAD's energies favour large dipoles more than r²SCAN's do, so it probably exaggerates differences between layers. The slab's free faces can set its gap. The melt's height is fixed by an assumed volume for each oxide, which the added thickness mostly repeats.", "note": "This is one small glass. Its step scatters from glass to glass by 0.6 to 1.2 V, depending on the layer, so only the mean of many is a prediction. A state's shares are as our DFT code divides it among the atoms, and another division would give other shares.", "caution": "Some of these results are doubtful; see the notes after them.", "zero_of_the_shifts": "The blank only adds HfO₂ to HfO₂, which should shift nothing, yet its vacuum step lies 0.26 ± 0.05 V from that of the stack with no layer, for an unknown cause. So the zero of these shifts is unsure by about that much, and those from the blank were mostly more negative than the measured ones.", "threshold_shift_of_all_cells_V": {"mean": -0.665, "standard_error": 0.074, "cells": 126, "mean_from_the_stack_with_no_layer": -0.4}, "r2SCAN": {"vacuum_step_hafnia_less_silica_eV": -0.758, "slab_gap_eV": 4.339, "highest_filled_state_shares": {"O": 0.95, "Si": 0.0, "Hf": 0.03, "La": 0.01, "Pr": 0.01}, "lowest_empty_state_shares": {"O": 0.41, "Si": 0.0, "Hf": 0.58, "La": 0.0, "Pr": 0.0}, "threshold_shift_V": -0.218, "largest_force_left_eV_per_angstrom": 0.091, "dopants": {"La": {"effective_coordination_number": 5.45, "oxygen_bond_angstrom": 2.429, "share_of_its_oxygens_on_Si": 0.62, "share_of_its_oxygens_on_Hf": 0.48}, "Pr": {"effective_coordination_number": 6.17, "oxygen_bond_angstrom": 2.425, "share_of_its_oxygens_on_Si": 0.35, "share_of_its_oxygens_on_Hf": 0.65}}, "Si_O_Si_bridges": 39, "oxygens_on_one_Si": 18, "O_O_bonds": 0}, "structure_from_the_learned_potentials": {"cell_angstrom": [10.5, 10.5, 30.0], "elements": "O O O O O O Si O Si Si Si O O O O O Si Si Si O O O O O O Si Si Si O O O Si O O O O Si O O O O Si O O O O Si Si O O Si Si O O Si O O O O O Si Si Si Si O O O Si O O O Si O O Hf O O Hf O Hf O O O Hf O Hf O O O O Hf O Hf Hf Hf Hf O O O O O O Hf O O O Hf O Hf O O O O Hf O O Hf Hf O O O Hf O O Hf O Hf O O O Hf Hf O O O Hf Hf O O O O Hf O O La O O Pr O O Pr O La O O La O O Pr O O La O Pr", "tags": "10111001101101000101001001100010000101111001000010001111001111100101010121112212222122111221211121121122211112112222121221122112211122122111222111111111111111111111", "positions_angstrom": [[7.895, 2.133, 10.531], [5.072, 6.774, 6.709], [3.489, 6.626, 11.029], [8.748, 6.002, 12.724], [9.25, 0.42, 12.098], [7.881, 7.636, 6.372], [1.552, 8.604, 6.714], [5.828, 9.004, 10.765], [3.156, 5.429, 9.959], [4.148, 9.952, 6.547], [7.906, 1.376, 12.016], [3.241, 3.993, 10.6], [2.979, 3.093, 6.616], [4.762, 4.652, 14.234], [3.766, 5.393, 8.439], [9.77, 1.144, 8.804], [4.413, 2.364, 6.848], [9.985, 9.06, 15.916], [8.202, 1.289, 9.207], [4.007, 1.385, 17.097], [1.189, 4.68, 8.198], [5.832, 3.13, 6.54], [1.395, 10.214, 12.9], [2.469, 7.542, 7.579], [9.342, 5.638, 5.651], [1.925, 6.832, 11.733], [5.129, 10.286, 11.459], [9.357, 4.074, 6.097], [6.7, 7.83, 8.563], [0.802, 9.751, 7.578], [1.565, 6.191, 9.949], [0.252, 5.694, 9.059], [4.373, 0.968, 5.999], [9.897, 6.681, 8.058], [2.63, 5.498, 6.116], [7.99, 2.429, 13.22], [3.447, 0.871, 9.001], [7.86, 4.123, 18.06], [0.668, 10.26, 10.394], [1.003, 1.652, 16.708], [6.56, 2.751, 15.922], [7.42, 2.819, 6.819], [1.883, 1.278, 8.818], [0.266, 7.375, 11.742], [0.444, 3.66, 6.009], [4.423, 2.023, 8.436], [1.805, 4.212, 6.741], [0.62, 0.262, 8.817], [0.229, 9.505, 17.385], [3.784, 10.035, 8.139], [9.432, 7.019, 6.518], [6.34, 7.835, 6.986], [4.194, 9.97, 12.762], [9.654, 5.487, 10.243], [7.182, 8.702, 9.879], [2.466, 7.907, 12.872], [8.34, 2.939, 5.411], [7.462, 1.465, 7.753], [1.689, 5.446, 12.585], [4.057, 0.585, 10.505], [4.58, 5.463, 15.629], [9.307, 6.677, 11.36], [2.721, 9.402, 13.381], [3.541, 6.37, 7.164], [8.438, 3.956, 7.495], [7.762, 10.198, 9.55], [2.795, 9.296, 5.841], [7.404, 2.746, 17.291], [5.598, 9.187, 6.422], [0.778, 2.049, 12.258], [0.24, 7.899, 5.975], [0.418, 0.52, 11.857], [7.7, 3.07, 22.57], [1.06, 0.76, 19.671], [2.184, 6.622, 20.4], [8.648, 8.17, 16.274], [7.699, 10.071, 22.571], [3.861, 1.316, 23.068], [8.83, 4.863, 20.882], [1.196, 6.565, 24.163], [7.744, 1.318, 24.528], [10.228, 6.567, 22.769], [10.227, 3.067, 22.771], [7.945, 3.168, 20.204], [2.491, 4.816, 24.539], [1.196, 3.065, 24.163], [8.891, 10.044, 18.925], [8.942, 8.265, 20.891], [5.901, 10.279, 19.68], [7.743, 4.817, 24.526], [6.45, 3.064, 24.157], [0.88, 5.21, 20.252], [9.113, 4.816, 23.055], [10.213, 1.058, 18.148], [4.67, 4.942, 19.095], [7.663, 9.943, 20.52], [0.05, 1.315, 24.584], [9.827, 2.785, 19.283], [5.744, 8.696, 17.371], [5.304, 1.314, 24.589], [0.57, 8.006, 15.325], [8.564, 6.885, 18.691], [1.196, 10.064, 24.164], [0.049, 4.817, 24.585], [2.45, 6.569, 22.582], [6.06, 6.544, 18.783], [10.052, 8.3, 19.054], [6.159, 6.077, 15.845], [4.987, 8.37, 19.33], [10.226, 10.065, 22.772], [1.079, 8.421, 20.386], [3.572, 5.079, 20.829], [4.974, 10.065, 22.776], [6.45, 6.564, 24.157], [2.491, 1.319, 24.54], [5.303, 8.314, 24.588], [7.068, 7.298, 17.121], [9.114, 1.316, 23.056], [8.402, 1.312, 20.958], [2.448, 3.07, 22.58], [7.701, 6.569, 22.57], [7.467, 6.388, 20.428], [6.44, 8.133, 20.713], [2.491, 8.318, 24.537], [3.863, 8.315, 23.066], [3.651, 8.335, 20.967], [2.384, 10.023, 20.494], [5.303, 4.815, 24.588], [7.742, 8.317, 24.525], [9.198, 4.474, 15.266], [4.689, 1.232, 18.959], [2.612, 2.937, 16.453], [0.049, 8.314, 24.585], [4.974, 3.065, 22.776], [6.636, 2.082, 18.639], [6.45, 10.064, 24.158], [9.114, 8.315, 23.055], [1.756, 3.878, 17.994], [3.626, 1.127, 20.848], [3.549, 6.791, 18.844], [4.975, 6.564, 22.774], [3.861, 4.815, 23.067], [2.448, 10.071, 22.581], [4.053, 3.072, 19.237], [10.074, 2.104, 14.746], [1.494, 3.812, 14.973], [8.261, 7.78, 10.697], [2.81, 3.431, 12.803], [3.527, 2.106, 14.625], [6.392, 0.658, 12.12], [10.201, 4.896, 18.077], [4.281, 4.492, 16.947], [2.511, 8.234, 16.801], [8.756, 1.875, 16.961], [9.681, 10.383, 15.106], [7.208, 4.475, 14.125], [0.825, 6.995, 18.186], [6.337, 4.604, 20.316], [0.24, 5.938, 14.288], [3.457, 6.603, 15.622], [3.085, 9.611, 14.941], [5.01, 0.746, 15.143], [3.49, 9.802, 18.795], [1.806, 3.098, 20.273]]}, "structure_after_r2SCAN": {"cell_angstrom": [10.5, 10.5, 30.0], "elements": "O O O O O O Si O Si Si Si O O O O O Si Si Si O O O O O O Si Si Si O O O Si O O O O Si O O O O Si O O O O Si Si O O Si Si O O Si O O O O O Si Si Si Si O O O Si O O O Si O O Hf O O Hf O Hf O O O Hf O Hf O O O O Hf O Hf Hf Hf Hf O O O O O O Hf O O O Hf O Hf O O O O Hf O O Hf Hf O O O Hf O O Hf O Hf O O O Hf Hf O O O Hf Hf O O O O Hf O O La O O Pr O O Pr O La O O La O O Pr O O La O Pr", "tags": "10111001101101000101001001100010000101111001000010001111001111100101010121112212222122111221211121121122211112112222121221122112211122122111222111111111111111111111", "positions_angstrom": [[7.808, 2.146, 10.489], [5.072, 6.774, 6.709], [3.476, 6.464, 11.066], [8.638, 5.896, 12.642], [9.107, 0.388, 12.028], [7.881, 7.636, 6.372], [1.552, 8.604, 6.714], [5.776, 8.985, 10.741], [3.14, 5.343, 9.945], [4.148, 9.952, 6.547], [7.777, 1.364, 11.953], [3.123, 3.865, 10.47], [2.979, 3.093, 6.616], [4.423, 4.549, 13.932], [3.766, 5.393, 8.439], [9.77, 1.144, 8.804], [4.413, 2.364, 6.848], [9.514, 8.941, 15.654], [8.202, 1.289, 9.207], [3.54, 1.198, 16.885], [1.189, 4.68, 8.198], [5.832, 3.13, 6.54], [1.238, 10.196, 12.861], [2.469, 7.542, 7.579], [9.342, 5.638, 5.651], [1.844, 6.744, 11.667], [5.049, 10.246, 11.443], [9.357, 4.074, 6.097], [6.7, 7.83, 8.563], [0.802, 9.751, 7.578], [1.562, 6.224, 9.916], [0.252, 5.694, 9.059], [4.373, 0.968, 5.999], [9.897, 6.681, 8.058], [2.63, 5.498, 6.116], [7.837, 2.456, 13.116], [3.447, 0.871, 9.001], [7.342, 3.964, 17.836], [0.604, 10.178, 10.349], [0.581, 1.522, 16.552], [6.143, 2.684, 15.642], [7.42, 2.819, 6.819], [1.883, 1.278, 8.818], [0.175, 7.305, 11.696], [0.444, 3.66, 6.009], [4.423, 2.023, 8.436], [1.805, 4.212, 6.741], [0.62, 0.262, 8.817], [-0.247, 9.356, 17.132], [3.784, 10.035, 8.139], [9.432, 7.019, 6.518], [6.34, 7.835, 6.986], [4.075, 9.914, 12.712], [9.629, 5.432, 10.197], [7.155, 8.699, 9.882], [2.373, 7.894, 12.698], [8.34, 2.939, 5.411], [7.462, 1.465, 7.753], [1.554, 5.362, 12.49], [4.006, 0.579, 10.503], [4.114, 5.337, 15.312], [9.234, 6.615, 11.317], [2.566, 9.354, 13.277], [3.541, 6.37, 7.164], [8.438, 3.956, 7.495], [7.747, 10.19, 9.55], [2.795, 9.296, 5.841], [6.925, 2.601, 17.039], [5.598, 9.187, 6.422], [0.612, 1.998, 12.064], [0.24, 7.899, 5.975], [0.278, 0.455, 11.776], [7.093, 2.904, 22.266], [0.505, 0.641, 19.451], [1.6, 6.449, 20.091], [8.153, 8.089, 16.022], [7.093, 9.905, 22.267], [3.254, 1.15, 22.763], [8.252, 4.71, 20.596], [0.589, 6.399, 23.858], [7.137, 1.152, 24.224], [9.621, 6.401, 22.465], [9.62, 2.901, 22.467], [7.424, 3.011, 19.911], [1.884, 4.65, 24.235], [0.59, 2.899, 23.859], [8.358, 9.882, 18.62], [8.385, 8.092, 20.581], [5.357, 10.118, 19.449], [7.136, 4.651, 24.222], [5.844, 2.898, 23.853], [0.289, 5.062, 19.981], [8.507, 4.65, 22.751], [9.704, 0.894, 17.905], [4.111, 4.789, 18.789], [7.134, 9.775, 20.222], [-0.557, 1.149, 24.279], [9.34, 2.651, 19.025], [5.228, 8.614, 17.113], [4.697, 1.148, 24.284], [0.122, 7.918, 15.051], [8.019, 6.71, 18.39], [0.59, 9.898, 23.859], [-0.558, 4.651, 24.281], [1.843, 6.403, 22.277], [5.51, 6.407, 18.477], [9.502, 8.12, 18.739], [5.646, 6.041, 15.564], [4.442, 8.218, 19.075], [9.619, 9.899, 22.468], [0.525, 8.269, 20.066], [2.986, 4.908, 20.51], [4.368, 9.899, 22.472], [5.843, 6.398, 23.852], [1.884, 1.153, 24.236], [4.696, 8.148, 24.284], [6.552, 7.228, 16.864], [8.507, 1.15, 22.751], [7.854, 1.146, 20.649], [1.842, 2.904, 22.276], [7.094, 6.403, 22.266], [6.905, 6.215, 20.122], [5.892, 7.963, 20.431], [1.884, 8.152, 24.233], [3.256, 8.149, 22.762], [3.084, 8.173, 20.674], [1.812, 9.866, 20.206], [4.696, 4.649, 24.284], [7.136, 8.151, 24.221], [8.912, 4.46, 15.258], [4.159, 1.068, 18.739], [2.249, 2.783, 16.268], [-0.558, 8.148, 24.281], [4.368, 2.899, 22.472], [6.113, 1.895, 18.327], [5.844, 9.898, 23.853], [8.507, 8.149, 22.751], [1.304, 3.836, 17.688], [3.054, 0.986, 20.569], [3.003, 6.651, 18.54], [4.368, 6.398, 22.47], [3.254, 4.649, 22.763], [1.842, 9.905, 22.277], [3.488, 2.917, 18.89], [9.794, 1.993, 14.575], [1.166, 3.607, 14.734], [8.202, 7.744, 10.688], [2.573, 3.305, 12.667], [3.26, 1.969, 14.454], [6.282, 0.645, 12.084], [9.651, 4.724, 17.759], [3.86, 4.348, 16.63], [2.033, 8.09, 16.585], [8.286, 1.747, 16.712], [9.223, 10.282, 14.87], [6.939, 4.476, 14.008], [0.277, 6.823, 17.881], [5.767, 4.434, 19.994], [0.074, 5.777, 14.184], [2.879, 6.37, 15.319], [2.868, 9.472, 14.845], [4.761, 0.604, 15.048], [2.944, 9.654, 18.524], [1.261, 2.961, 19.948]]}, "notes_on_the_results": {"known_limit": "Where our DFT code holds a lanthanide's 4f shell in the core, it uses pslibrary's PAW files with an added f projector. That projector was set by agreement with VASP, so a repeat in VASP isn't wholly independent. "}, "run_times": ["melt and quench of 2 cells with the learned potential PET-MAD, 64 runs (164 atoms): 2,612 to 6,873 s each on 4 vCPUs (AMD EPYC, Intel Xeon).", "r²SCAN relaxation in our DFT code, 126 runs (164 atoms): 172 to 1,145 s each on 16 vCPUs (AMD EPYC, Intel Xeon).", "HSE06 single point in our DFT code, 4 runs (164 atoms): 485 to 807 s each on 16 vCPUs (AMD EPYC, Intel Xeon)."]}